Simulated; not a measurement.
{"material": "Hf0.5Zr0.5O2 with Al on 6.25% of the cation sites, Y on 6.25% of the cation sites and compensating vacancies on 3.12% of the O sites, stress-free", "series": ["Hf0.5Zr0.5O2 with n Al on cation sites, n Y on cation sites and n anion vacancies, in a cell of 32 formula units, stress-free: the number n changes", "Fluorite oxides with 2 Al on cation sites, 2 Y on cation sites and 2 anion vacancies, in a cell of 32 formula units, stress-free: the host changes", "Hf0.5Zr0.5O2 with 2 Al on cation sites, 2 X on cation sites and 2 anion vacancies, in a cell of 32 formula units, stress-free: the element X changes"], "method": "Plane-wave PAW DFT in our DFT code, with static nuclei, in a neutral periodic cell of 32 formula units, Hf14Zr14Al2Y2O62. Structures were searched with the learned potential PET-MAD, which also proposed the steps, and relaxed on r²SCAN+rVV10's forces at the k-point (¼, ¼, ¼). Values in r²SCAN, PBEsol and LDA are each relaxed again in that functional, on its own lattice, and HSE06's are single points on the r²SCAN+rVV10 structures. Energies, gaps and charges are taken on four k-points that include Γ, after a search for lower electronic states, which also tries spin in the main method, and in the others if the gap is narrow. A gap is between the last filled and the first empty level there, a defect's included. The smooth cutoff is centred at 570 eV, or 510 eV in HSE06. The cell's edges are free and its angles held. The polar phase's long axis is a, its polar and spacer layers alternate along b, and its polar axis is c. Space groups are those of the pure oxides. The starting state was tested for a plateau by relaxing its atoms further, towards 0.001 eV/Å, and then its cell if they moved, and any fall of over 0.5 meV per formula unit was kept. The reversed states and any minimum on a route weren't tested so. The cations are in one fixed quasi-random arrangement. Coordinations are Hoppe's effective ones, with their weighted bond lengths. The dopants' and vacancies' sites aren't searched again in the reversed state, so it can differ in energy. Uniform reversal is a climbing elastic band on which the rows of anions along c are held in step, as is the ions' net shift along a and b. The atoms are otherwise free. A barrier is its top over the starting state. That top wasn't tested for a second unstable direction, so a lower way may lie beside it. The polarisation is half the charge that a reversal moves along c, by Berry phases. Those phases, and the images' and the reversed state's energies, are at (¼, ¼, ¼). The steepest slope is the field along c at which the band's own path would run downhill throughout. Nothing is relaxed in a field, so it only estimates the intrinsic coercive field. Real films switch by nuclei and moving walls, at lower fields. The free path holds no atoms, and its barrier depends on the cell's size. It was searched with PET-MAD, on which its way between the saddles rests. The other methods have only the saddle that is highest in the main one.", "known_errors": ["The checks against measurements give mean differences, for r²SCAN+rVV10 unless another method is named. Our marks were set beforehand. A value's is in brackets, and changes between compositions or stresses have to be within 50% of their size, with 80% going the right way.", "The polarisation by the tetragonal route, against spontaneous ones inferred from Y-doped HfO2 films: 12% off on 3 values (mark 20%). This met our marks.", "That polarisation, against √3 times the remanent one of (111) HfO2 films with Ce, Y or Zr: 2.1 times as large on 5 values (mark 20%); the changes are 46% off; 2 of 2 go the right way. This missed our marks. A remanent value counts only the part of a film that is polar and switches.", "The steepest slope of a uniform reversal's energy against its polarisation, on the route where it's least, against the coercive fields along c of (111) HfO2 films with Ce, Y or Zr: 7.7 times as large on 5 values (mark 50%). This missed our marks. Films switch by nuclei and moving walls.", "Barriers have no measured values. Other dopants weren't checked, nor the effects of vacancies or strain.", "VASP's r²SCAN+rVV10 differs by 4% on 22 barriers (of 74 meV per formula unit on average).", "In undoped crystals, on 24 barriers (of 106 meV per formula unit on average), the differences from the RPA are 5% for r²SCAN+rVV10, 7% for r²SCAN, 5% for PBEsol, 9% for LDA and 12% for HSE06.", "The free path is searched twice, the second time harder, and the lower sound one is kept. ", "Our DFT code warns that the Berry phases' mesh is coarse, but 2×2×4 k-points changed 15 polarisations by 0.3% at most.", "Another quasi-random arrangement of the dopants changed 48 uniform barriers by 11% on average, and 37 meV per formula unit at most."], "starting_state": {"r²SCAN+rVV10": {"a_b_c_A": [5.232, 5.05, 5.063], "volume_per_cation_site_A3": 33.44, "by_element": {"Al": {"coordination": 5.1, "bond_A": 1.913, "bader_charge_e": 2.59}, "Hf": {"coordination": 6.5, "bond_A": 2.123, "bader_charge_e": 2.72}, "Zr": {"coordination": 6.4, "bond_A": 2.132, "bader_charge_e": 2.68}, "Y": {"coordination": 6.2, "bond_A": 2.262, "bader_charge_e": 2.24}, "O": {"coordination": 3.3, "bond_A": 2.116, "bader_charge_e": -1.38}}, "mean_anion_shifts_from_fluorite_A": {"tetragonal_along_a": 0.341, "polar_along_c": 0.235, "antipolar_along_c": 0.252}}, "gap_eV": {"r²SCAN+rVV10": 4.01, "HSE06": 5.11}}, "uniform_reversal": {"by the tetragonal structure": {"motion": "The threefold oxygens go back through their fluorite sites, and the same layers end polar.", "no_band_to_a_reversed_state": "In r²SCAN+rVV10 the reversed state relaxed to a structure nearer to the tetragonal phase. It ended 0.26 Å rms from the pure tetragonal phase, with 0 atoms over 0.7 Å from its sites, and 17% of the way to the monoclinic phase.", "HSE06_along_the_band": {"about": "The r²SCAN+rVV10 top is image 2, where the start is 0. HSE06 was run on each inner image whose r²SCAN+rVV10 energy over the start is positive and exceeds 80% of HSE06's at that top, and its highest counts as its top. Its own path wasn't relaxed.", "energy_by_image_meV_per_formula_unit": {"2": 6.5, "3": 5.6}}, "r²SCAN+rVV10": {"tetragonal_minimum": "a distorted one, in which only 67% of the Hf and Zr that could have eight bonds keep them", "anions'_mean_travel_against_the_cations_A": 0.204, "effective_charge_of_an_anion_over_that_travel_e": -1.97, "images": {"charge_switched_uC_per_cm2": [0.0, 5.5, 12.7, 17.9, 24.1, 30.9, 37.2], "energy_meV_per_formula_unit": [0.0, 4.8, 9.4, 7.8, -0.1, -14.6, -22.7], "largest_force_left_eV_per_A": 0.04}}, "top": {"r²SCAN+rVV10": {"a_b_c_A": [5.205, 5.073, 5.07], "volume_per_cation_site_A3": 33.47, "by_element": {"Al": {"coordination": 4.3, "bond_A": 1.863, "bader_charge_e": 2.59}, "Hf": {"coordination": 6.5, "bond_A": 2.128, "bader_charge_e": 2.73}, "Zr": {"coordination": 6.2, "bond_A": 2.126, "bader_charge_e": 2.68}, "Y": {"coordination": 6.2, "bond_A": 2.262, "bader_charge_e": 2.25}, "O": {"coordination": 3.2, "bond_A": 2.112, "bader_charge_e": -1.38}}, "mean_anion_shifts_from_fluorite_A": {"tetragonal_along_a": 0.302, "polar_along_c": 0.161, "antipolar_along_c": 0.164}}, "gap_eV": {"r²SCAN+rVV10": 4.27, "HSE06": 5.39}}}, "with the layers changing roles": {"motion": "The spacer layers turn polar as the polar ones turn into spacers. Halfway is the Pbcn structure, or the tetragonal one where the antipolar shift vanishes.", "no_band_to_a_reversed_state": "In r²SCAN+rVV10 the reversed state relaxed to a structure nearer to the tetragonal phase. It ended 0.26 Å rms from the pure tetragonal phase, with 0 atoms over 0.7 Å from its sites, and 17% of the way to the monoclinic phase."}, "across the cation planes": {"motion": "The threefold oxygens go on through a plane of cations, by the Pbcm structure. That moves charge the opposite way to the other two routes.", "barrier_meV_per_formula_unit": {"r²SCAN+rVV10": 147.4, "r²SCAN": 159.9, "PBEsol": 145.5, "LDA": 139.9, "HSE06": 176.1}, "polarisation_uC_per_cm2": {"r²SCAN+rVV10": 77.6, "r²SCAN": 78.6, "PBEsol": 76.4, "LDA": 76.4}, "steepest_slope_as_a_field_there_and_back_MV_per_cm": {"r²SCAN+rVV10": [14.7, 16.1], "r²SCAN": [15.7, 17.6], "PBEsol": [15.2, 16.2], "LDA": [15.6, 17.5]}, "reversed_state's_energy_meV_per_formula_unit": {"r²SCAN+rVV10": 7.6, "r²SCAN": 6.3, "PBEsol": 7.5, "LDA": 4.6}, "r²SCAN+rVV10": {"anions'_mean_travel_against_the_cations_A": 0.827, "effective_charge_of_an_anion_over_that_travel_e": -2.02, "images": {"charge_switched_uC_per_cm2": [0.0, 8.4, 19.9, 33.5, 49.5, 67.1, 85.0, 102.2, 116.9, 129.6, 139.8, 147.5, 155.2], "energy_meV_per_formula_unit": [0.0, 8.6, 39.1, 80.3, 118.1, 140.9, 147.4, 136.2, 106.7, 68.2, 35.8, 15.1, 7.6], "largest_force_left_eV_per_A": 0.04}}, "top": {"r²SCAN+rVV10": {"a_b_c_A": [5.246, 4.998, 4.982], "volume_per_cation_site_A3": 32.66, "by_element": {"Al": {"coordination": 4.8, "bond_A": 1.883, "bader_charge_e": 2.58}, "Hf": {"coordination": 6.3, "bond_A": 2.119, "bader_charge_e": 2.71}, "Zr": {"coordination": 6.2, "bond_A": 2.131, "bader_charge_e": 2.67}, "Y": {"coordination": 6.1, "bond_A": 2.257, "bader_charge_e": 2.22}, "O": {"coordination": 3.1, "bond_A": 2.101, "bader_charge_e": -1.37}}, "mean_anion_shifts_from_fluorite_A": {"tetragonal_along_a": 0.378, "polar_along_c": 0.675, "antipolar_along_c": 0.682}}, "gap_eV": {"r²SCAN+rVV10": 3.55, "HSE06": 4.67}}}}, "lowest_free_path_found": {"search": "PET-MAD relaxed 2 paths, towards 1 reversed state. The one that was kept, by its r²SCAN+rVV10 top, began as the route across the cation planes, taken by single rows of oxygen. It has 9 high summits in PET-MAD, of which r²SCAN+rVV10 refined 2.", "barrier_meV_per_formula_unit": {"r²SCAN+rVV10": 50.0, "r²SCAN": 53.9, "PBEsol": 48.5, "LDA": 45.5, "HSE06": 58.6}, "PET-MAD": {"deepest_well_on_the_way_under_both_polar_states_meV_per_formula_unit": 7}, "r²SCAN+rVV10": {"barrier_eV_per_cell": 1.6, "barrier_over_the_lowest_uniform_one": 0.34, "rows_of_oxygen_at_the_top": {"under a fifth of the way": 0, "on their way": 3, "over four fifths of the way": 5}}, "top": {"r²SCAN+rVV10": {"a_b_c_A": [5.176, 5.06, 5.069], "volume_per_cation_site_A3": 33.19, "by_element": {"Al": {"coordination": 4.9, "bond_A": 1.889, "bader_charge_e": 2.59}, "Hf": {"coordination": 6.6, "bond_A": 2.124, "bader_charge_e": 2.72}, "Zr": {"coordination": 6.5, "bond_A": 2.138, "bader_charge_e": 2.68}, "Y": {"coordination": 6.9, "bond_A": 2.307, "bader_charge_e": 2.25}, "O": {"coordination": 3.2, "bond_A": 2.116, "bader_charge_e": -1.37}}, "mean_anion_shifts_from_fluorite_A": {"tetragonal_along_a": 0.269, "polar_along_c": 0.851, "antipolar_along_c": 0.892}}, "gap_eV": {"r²SCAN+rVV10": 4.35, "HSE06": 5.47}}}, "changes": {"from": "Hf0.5Zr0.5O2, stress-free", "the barrier to uniform reversal across the cation planes, in meV per formula unit": {"r²SCAN+rVV10": -0.8, "r²SCAN": -1.9, "PBEsol": -6.9, "LDA": -8.4, "HSE06": -5.4, "methods_agree_on_the_sign": "too close to tell"}, "the barrier on the lowest free path found, in meV per formula unit": {"r²SCAN+rVV10": -6.8, "r²SCAN": -7.5, "PBEsol": -7.8, "LDA": -10.4, "methods_agree_on_the_sign": "yes"}, "the polarisation that reverses across the cation planes, in μC/cm²": {"r²SCAN+rVV10": 10.3, "r²SCAN": 10.1, "PBEsol": 9.4, "LDA": 9.7, "methods_agree_on_the_sign": "yes"}}, "r²SCAN+rVV10_structure_at_the_top_across_the_cation_planes": {"cell_A": [[10.493, 0.0, 0.0], [0.0, 9.997, 0.0], [0.0, 0.0, 9.963]], "fractional_positions": {"Al": "0.9922 0.0316 0.9667; 0.5328 0.5092 0.4831", "Hf": "0.0139 0.0097 0.4774; 0.9865 0.2341 0.7261; 0.0102 0.5117 0.4774; 0.9858 0.7361 0.2358; 0.2730 0.2479 0.4573; 0.2616 0.7549 0.4781; 0.4833 0.2397 0.2162; 0.4839 0.2368 0.7372; 0.5242 0.4997 0.9709; 0.4927 0.7467 0.2123; 0.7335 0.0135 0.7198; 0.7686 0.2406 0.9690; 0.7626 0.2404 0.4662; 0.7751 0.7444 0.9566", "Zr": "0.9831 0.2364 0.2199; 0.0150 0.5090 0.9791; 0.9876 0.7487 0.7218; 0.2349 0.0077 0.2399; 0.2322 0.0163 0.7053; 0.2595 0.2322 0.9753; 0.2368 0.5054 0.7029; 0.2707 0.7050 0.9667; 0.5157 0.0104 0.9708; 0.5175 0.0170 0.4814; 0.7370 0.0125 0.2160; 0.7305 0.5085 0.2071; 0.7361 0.5086 0.7201; 0.7627 0.7384 0.4686", "Y": "0.2312 0.4989 0.2258; 0.4884 0.7424 0.7094", "O": "0.1175 0.1043 0.0912; 0.1231 0.1502 0.3472; 0.1242 0.1644 0.5927; 0.1164 0.1269 0.8518; 0.0376 0.4266 0.2164; 0.1893 0.4245 0.4828; 0.0560 0.4202 0.7163; 0.1945 0.4224 0.9989; 0.1210 0.6630 0.0974; 0.1228 0.6471 0.3559; 0.1227 0.6548 0.5962; 0.1270 0.6363 0.8429; 0.0619 0.9132 0.2793; 0.2030 0.9419 0.4955; 0.0477 0.9355 0.6977; 0.3694 0.0900 0.0985; 0.3803 0.0942 0.3501; 0.3764 0.1239 0.5946; 0.3676 0.0944 0.8478; 0.2936 0.2966 0.2346; 0.4412 0.3570 0.4457; 0.3024 0.3244 0.7533; 0.4407 0.3136 0.9860; 0.3833 0.6001 0.1045; 0.3761 0.5926 0.5606; 0.3748 0.5865 0.8450; 0.3065 0.8087 0.2598; 0.4456 0.8300 0.4767; 0.2889 0.8240 0.7151; 0.4134 0.8364 0.9833; 0.6242 0.1516 0.0941; 0.6232 0.1465 0.3455; 0.6233 0.1616 0.6002; 0.6273 0.1524 0.8507; 0.5526 0.4218 0.1866; 0.6832 0.4174 0.4965; 0.5556 0.4195 0.7584; 0.7078 0.4300 0.9881; 0.6268 0.6613 0.0843; 0.5929 0.6254 0.3390; 0.6268 0.6367 0.5825; 0.6344 0.6452 0.8427; 0.5554 0.9281 0.2149; 0.6929 0.9255 0.4991; 0.5495 0.9454 0.7356; 0.6924 0.9224 0.9829; 0.8750 0.0983 0.0933; 0.8737 0.0961 0.3477; 0.8712 0.1101 0.5974; 0.8724 0.0969 0.8494; 0.7976 0.3199 0.2270; 0.9372 0.3291 0.4627; 0.8088 0.3247 0.7488; 0.9540 0.3163 0.9785; 0.8750 0.6169 0.0956; 0.8674 0.5951 0.3475; 0.8747 0.6034 0.5989; 0.8822 0.6002 0.8474; 0.8022 0.8248 0.2440; 0.9387 0.8221 0.4843; 0.7992 0.8243 0.7355; 0.9628 0.8539 0.9537"}}, "run_times": ["tighter r²SCAN+rVV10 relaxations of the phases in our DFT code, 12 runs (94 atoms): 58 to 291 s each on 8 vCPUs (AMD EPYC, AMD EPYC 9755, Intel Xeon).", "one route's r²SCAN+rVV10 relaxations and elastic bands in our DFT code, with starts and steps from PET-MAD, 3 runs (94 atoms): 587 to 762 s each on 8 vCPUs (AMD EPYC).", "a search for paths with PET-MAD, and its r²SCAN+rVV10 saddles in our DFT code, 2 runs (94 atoms): 978 to 1,390 s each on 16 vCPUs (AMD EPYC, Intel Xeon).", "r²SCAN+rVV10 single points in our DFT code, with a search for lower electronic states and Bader charges (94 atoms): 2,423 s on 8 vCPUs (Intel Xeon).", "the phases, bands and saddle relaxed again in r²SCAN, in our DFT code, with steps from PET-MAD (94 atoms): 702 s on 8 vCPUs (AMD EPYC).", "tighter r²SCAN relaxations of the phases in our DFT code (94 atoms): 222 s on 8 vCPUs (AMD EPYC).", "r²SCAN single points in our DFT code, with a search for lower electronic states (94 atoms): 667 s on 8 vCPUs (Intel Xeon).", "the phases, bands and saddle relaxed again in PBEsol, in our DFT code, with steps from PET-MAD (94 atoms): 596 s on 8 vCPUs (Intel Xeon).", "tighter PBEsol relaxations of the phases in our DFT code (94 atoms): 225 s on 8 vCPUs (Intel Xeon).", "PBEsol single points in our DFT code, with a search for lower electronic states (94 atoms): 353 s on 8 vCPUs (Intel Xeon).", "the phases, bands and saddle relaxed again in LDA, in our DFT code, with steps from PET-MAD (94 atoms): 1,180 s on 8 vCPUs (Intel Xeon).", "tighter LDA relaxations of the phases in our DFT code (94 atoms): 245 s on 8 vCPUs (Intel Xeon).", "LDA single points in our DFT code, with a search for lower electronic states (94 atoms): 303 s on 8 vCPUs (Intel Xeon).", "HSE06 single points in our DFT code, with a search for lower electronic states (94 atoms): 5,264 s on 16 vCPUs (Intel Xeon).", "r²SCAN+rVV10 single points in our DFT code, with a search for lower electronic states and Berry phases (94 atoms): 2,328 s on 8 vCPUs (Intel Xeon).", "r²SCAN single points in our DFT code, with a search for lower electronic states and Berry phases (94 atoms): 630 s on 8 vCPUs (AMD EPYC).", "PBEsol single points in our DFT code, with a search for lower electronic states and Berry phases (94 atoms): 252 s on 8 vCPUs (Intel Xeon).", "LDA single points in our DFT code, with a search for lower electronic states and Berry phases (94 atoms): 546 s on 8 vCPUs (Intel Xeon).", "r²SCAN+rVV10 single points in our DFT code, with a search for lower electronic states, 2 runs (94 atoms): 263 to 344 s each on 8 vCPUs (Intel Xeon).", "HSE06 single points in our DFT code, with a search for lower electronic states (94 atoms): 22 s on one H100."]}